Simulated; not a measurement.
{"material": "ZrCo2Si2", "space_group": "I4/mmm (139)", "method": "Plane-wave PAW DFT in our DFT code, on a perfect, fully ordered crystal, which may really be disordered, or stable only at another pressure or temperature. The main method, r²SCAN, relaxed it at 0 K within its space group, and searched its primitive cell for a lower electronic or magnetic state. Its Fermi surface is in r²SCAN, PBEsol, LAK (the meta-GGA of Lebeda, Aschebrock and Kümmel), HSE06 and r²SCAN with spin–orbit coupling, all from that structure and any moments, with no further search. Spin–orbit coupling is left out unless it's named. The interpolated bands were cut into sheets at a row of energies, for a thermal mean at 295 K, and Chambers's formula was summed over the electrons' semiclassical orbits on them, without magnetic breakdown. Except in any section on phonons, the scattering isn't calculated. Every state is assumed to have either the same mean free path λ or the same relaxation time, whose size then cancels from the weak-field Hall coefficient.", "definitions": "The Hall tensor R is that of E = (R B) × J, and is negative for electrons. Its mean is a third of its trace. The Hall density is 1/|eR|, from that mean, and counts the carriers only for a single round pocket. ρλ is the resistivity times an equal path, and its mean is that of the mean conductivity. The Hall mobility is the size of the mean R over the mean resistivity, so in an anisotropic metal it mixes directions. It's left out where the anisotropy is extreme, or puts it above the mobility for every choice of axes. The ballistic conductance is per area of the named plane. x lies along a, y in the plane of a and b, and z at right angles to both.", "tests": "Our tests, as shares of a Hall tensor's largest component (or of 0.5e-10 m³/C, if that is more), for assumed scattering: in the main method, finer meshes and sheets moved about 4,000 metals' tensors at 0 K by a median 0.3%, about one in 100 by over 10%, and the worst by 56%. Our own sum over the triangles stands in for the orbits where the usual sheets failed, where ρλ differs over tenfold between directions, or where the tensors at 0 and 295 K lie very far apart. In PBEsol, VASP with BoltzTraP2 repeated 131 cells of up to 8 atoms within a median 2.5% for equal paths and 5% for equal times, though a tenth were over about 20% off, and the worst 73%. The finer settings moved the mean transverse magnetoresistance at 100 T nm by a median 0.3% of itself and up to 20%, where it's over 0.001%. HSE06's k-mesh is twice as coarse as the others', and neither it nor the phonons' meshes were tested.", "lab_check": "Our Hall coefficients missed their lab check, which was fixed beforehand for equal paths. In 15 nonmagnetic compounds at room temperature, two of them silicides and none an aluminide, the main method's differed from the measured ones by a median 59%, with one sign wrong, and 5 of 14 elements' signs were wrong too. For equal times the compounds' differed by 57%, with no sign wrong. With the phonons' own scattering they differed by 39%, with no sign wrong, in the 14 that gave a value. Most of the measurements are of films or were read off figures, and three doubtful ones were left out. Other studies of three of our worst misses, which we looked for only afterwards, differ from those used by up to tenfold and lie nearer to ours, so these figures may overstate our errors up to twofold.", "series": ["Crystals in I4/mmm with 2 Co, 2 Si and 1 X in the primitive cell: Hall coefficients"], "doubts": ["Some of these results are doubtful; see the notes after them."], "with_the_phonons'_scattering": {"method": "The linearised Boltzmann equation was solved at 295 K, at each functional's own 0 K lattice and without spin–orbit coupling, with harmonic phonons and their couplings from density-functional perturbation theory. It leaves out thermal expansion, anharmonicity, defects and all other scattering. The mean free path is ρλ over the resistivity, averaged over three axes.", "by_method": {"r²SCAN": {"Hall_coefficient_1e-10_m3_C": {"field along a": 1.66, "field along c": 2.18, "mean": 1.83}, "resistivity_uohm_cm": {"along a": 17.4, "along c": 7.42, "mean": 12.0}, "mean_free_path_nm": 10.3, "Hall_mobility_cm2_V_s": 15.0, "cell_lengths_A": [3.719, 3.719, 9.602]}}, "the_resistivity's_lab_check": "This method missed its lab check. At room temperature the main method differed from the measured phonon-limited resistivities of 10 compounds by a factor of 1.6 on average (7 too low). Studies of one compound can differ by 70%. It differed from 16 less certain values, most of which include defects' resistance, by a factor of 1.9 on average (15 too low)."}, "Hall_coefficient_at_295_K_for_assumed_scattering_1e-10_m3_C": {"r²SCAN": {"equal_mean_free_paths": {"field along a": 0.402, "field along c": -0.05, "mean": 0.251}, "equal_relaxation_times": {"field along a": 1.39, "field along c": 1.61, "mean": 1.47}}, "PBEsol": {"equal_mean_free_paths": {"field along a": 0.507, "field along c": -0.414, "mean": 0.2}, "equal_relaxation_times": {"field along a": 1.53, "field along c": 1.76, "mean": 1.6}}, "LAK": {"equal_mean_free_paths": {"field along a": 0.307, "field along c": 0.133, "mean": 0.249}, "equal_relaxation_times": {"field along a": 1.37, "field along c": 1.44, "mean": 1.39}}, "HSE06": {"equal_mean_free_paths": {"field along a": 0.289, "field along c": 0.111, "mean": 0.23}, "equal_relaxation_times": {"field along a": 1.44, "field along c": 0.678, "mean": 1.19}}, "r²SCAN with spin–orbit coupling": {"equal_mean_free_paths": {"field along a": 0.407, "field along c": -0.008, "mean": 0.269}, "equal_relaxation_times": {"field along a": 1.34, "field along c": 1.54, "mean": 1.4}}}, "its_mean_for_equal_paths": {"sign": "All 5 methods with a value have it positive, though they share that assumption.", "range_across_methods_1e-10_m3_C": 0.069, "as_percent_of_their_mean_size": 29.0}, "from_that_mean": {"r²SCAN": {"sign": "as of holes", "Hall_density_1e22_per_cm3": 24.8, "Hall_density_per_atom": 3.3, "Hall_mobility_for_each_nm_of_path_cm2_V_s": 0.196}, "PBEsol": {"sign": "as of holes", "Hall_density_1e22_per_cm3": 31.2, "Hall_density_per_atom": 4.14, "Hall_mobility_for_each_nm_of_path_cm2_V_s": 0.163}, "LAK": {"sign": "as of holes", "Hall_density_1e22_per_cm3": 25.1, "Hall_density_per_atom": 3.33, "Hall_mobility_for_each_nm_of_path_cm2_V_s": 0.187}, "HSE06": {"sign": "as of holes", "Hall_density_1e22_per_cm3": 27.1, "Hall_density_per_atom": 3.61, "Hall_mobility_for_each_nm_of_path_cm2_V_s": 0.167}, "r²SCAN with spin–orbit coupling": {"sign": "as of holes", "Hall_density_1e22_per_cm3": 23.2, "Hall_density_per_atom": 3.09, "Hall_mobility_for_each_nm_of_path_cm2_V_s": 0.208}}, "by_band_in_r²SCAN_for_equal_paths": {"about": "The bands near the Fermi level, upwards in energy, but for those with next to no part. Two that a screw axis sticks together on a face of the zone count as one.", "bands": [{"percent_of_the_conductivity": 19.3, "part_of_the_mean_Hall_coefficient_1e-10_m3_C": 1.25}, {"percent_of_the_conductivity": 30.0, "part_of_the_mean_Hall_coefficient_1e-10_m3_C": 1.11}, {"percent_of_the_conductivity": 50.7, "part_of_the_mean_Hall_coefficient_1e-10_m3_C": -2.11}]}, "magnetoresistance": {"about": "The rise of the resistivity in a field, in % and to no finer than 0.001, for equal paths. It depends only on the field times the path. A mean is over fields and currents along x, y and z. These values have no lab check.", "transverse_mean": {"r²SCAN": {"100 T nm": 0.83, "1000 T nm": 29.0}, "PBEsol": {"100 T nm": 0.88, "1000 T nm": 29.0}, "LAK": {"100 T nm": 0.82, "1000 T nm": 29.0}, "HSE06": {"100 T nm": 0.78, "1000 T nm": 30.0}, "r²SCAN with spin–orbit coupling": {"100 T nm": 0.76, "1000 T nm": 29.0}}, "longitudinal_mean": {"r²SCAN": {"100 T nm": 0.32, "1000 T nm": 8.5}, "PBEsol": {"100 T nm": 0.35, "1000 T nm": 8.7}, "LAK": {"100 T nm": 0.32, "1000 T nm": 9.3}, "HSE06": {"100 T nm": 0.32, "1000 T nm": 11.0}, "r²SCAN with spin–orbit coupling": {"100 T nm": 0.26, "1000 T nm": 8.2}}, "in_r²SCAN_at_100_T_nm": {"field along x": {"current along x": 0.39, "current along y": 1.2, "current along z": 0.75}, "field along y": {"current along x": 1.2, "current along y": 0.39, "current along z": 0.75}, "field along z": {"current along x": 0.51, "current along y": 0.51, "current along z": 0.18}}}, "Fermi_surface": {"r²SCAN": {"rho_lambda_1e-16_ohm_m2": {"along a": 16.8, "along c": 8.7, "mean": 12.8}, "mean_speed_1e5_m_s": 5.16, "ballistic_conductance_1e15_S_m2": {"(001)": 0.734, "(100)": 0.497, "(110)": 0.48, "(101)": 0.535, "(111)": 0.509}}, "PBEsol": {"rho_lambda_1e-16_ohm_m2": {"along a": 16.2, "along c": 8.33, "mean": 12.3}, "mean_speed_1e5_m_s": 4.76, "ballistic_conductance_1e15_S_m2": {"(001)": 0.765, "(100)": 0.515, "(110)": 0.502, "(101)": 0.559, "(111)": 0.529}}, "LAK": {"rho_lambda_1e-16_ohm_m2": {"along a": 17.2, "along c": 9.2, "mean": 13.3}, "mean_speed_1e5_m_s": 5.23, "ballistic_conductance_1e15_S_m2": {"(001)": 0.7, "(100)": 0.484, "(110)": 0.464, "(101)": 0.517, "(111)": 0.492}}, "HSE06": {"rho_lambda_1e-16_ohm_m2": {"along a": 18.2, "along c": 9.3, "mean": 13.8}, "mean_speed_1e5_m_s": 6.59, "ballistic_conductance_1e15_S_m2": {"(001)": 0.695, "(100)": 0.463, "(110)": 0.442, "(101)": 0.498, "(111)": 0.472}}, "r²SCAN with spin–orbit coupling": {"rho_lambda_1e-16_ohm_m2": {"along a": 16.9, "along c": 8.73, "mean": 12.9}, "mean_speed_1e5_m_s": 5.12, "ballistic_conductance_1e15_S_m2": {"(001)": 0.732, "(100)": 0.494, "(110)": 0.477, "(101)": 0.532, "(111)": 0.506}}}, "at_0_K": {"Hall_coefficient_1e-10_m3_C": {"r²SCAN": {"equal_mean_free_paths": {"field along a": 0.41, "field along c": -0.091, "mean": 0.243}, "equal_relaxation_times": {"field along a": 1.38, "field along c": 1.58, "mean": 1.45}}}, "largest_change_of_a_component_with_finer_meshes_and_sheets_in_r²SCAN": {"equal_mean_free_paths": {"1e-10_m3_C": 0.0, "percent_of_the_largest_component": 0.1}, "equal_relaxation_times": {"1e-10_m3_C": 0.004, "percent_of_the_largest_component": 0.3}}}, "copper_calculated_likewise": {"Hall_coefficient_at_295_K_1e-10_m3_C": {"with_the_phonons'_scattering": {"r²SCAN": -0.399, "PBEsol": -0.389, "RPBE": -0.477}, "equal_mean_free_paths": {"r²SCAN": -0.357, "PBEsol": -0.358, "LAK": -0.35, "HSE06": -0.375}, "equal_relaxation_times": {"r²SCAN": -0.452, "PBEsol": -0.453, "LAK": -0.444, "HSE06": -0.472}}, "transverse_magnetoresistance_at_100_T_nm_percent": {"r²SCAN": 0.027, "PBEsol": 0.027, "LAK": 0.027, "HSE06": 0.028}}, "structure_in_r²SCAN": {"conventional_cell": {"lengths_A": [3.719, 3.719, 9.6016], "angles_deg": [90.0, 90.0, 90.0]}, "primitive_vectors_A": [[-1.8595, 1.8595, 4.8008], [1.8595, -1.8595, 4.8008], [1.8595, 1.8595, -4.8008]], "fractional_sites": [["Zr", 0.0, 0.0, 0.0], ["Co", 0.25, 0.75, 0.5], ["Co", 0.75, 0.25, 0.5], ["Si", 0.3772, 0.3772, 0.0], ["Si", 0.6228, 0.6228, 0.0]]}, "notes_on_the_results": {"doubts": ["In HSE06 the program warned of a possible lower state, with a gap or unpaired spins, though true metals can get that warning too. None was searched for.", "In r²SCAN its bands' parts of the mean Hall coefficient for equal paths nearly cancel, so unequal scattering could change even its sign."]}, "run_times": ["r²SCAN relaxation of the crystal, with a search for lower electronic states, in our DFT code (5 atoms): 315 s on 32 vCPUs (AMD EPYC).", "r²SCAN Fermi sheets at 295 K, with their orbits in a magnetic field, in our DFT code (5 atoms): 208 s on 16 vCPUs (AMD EPYC).", "r²SCAN Fermi sheets at 0 K, with their orbits in a magnetic field, in our DFT code, 2 runs (5 atoms): 39 to 52 s each on 16 vCPUs (AMD EPYC, Intel Xeon).", "PBEsol Fermi sheets at 295 K, with their orbits in a magnetic field, in our DFT code (5 atoms): 189 s on 16 vCPUs (Intel Xeon).", "LAK Fermi sheets at 295 K, with their orbits in a magnetic field, in our DFT code (5 atoms): 139 s on 16 vCPUs (Intel Xeon).", "HSE06 Fermi sheets at 295 K, with their orbits in a magnetic field, in our DFT code (5 atoms): 121 s on 16 vCPUs (AMD EPYC).", "r²SCAN with spin–orbit coupling Fermi sheets at 295 K, with their orbits in a magnetic field, in our DFT code (5 atoms): 78 s on 16 vCPUs (AMD EPYC).", "r²SCAN phonons and their Hall coefficient, in our DFT code (5 atoms): 1,357 s on 32 vCPUs (AMD EPYC)."]}